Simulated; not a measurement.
{"what": "The passage of one Zr atom through monolayer 1H-MoS₂ with a 21.8° tilt boundary of pentagons and heptagons, with Mo–Mo bonds.", "series": ["Metals through monolayer 1H-MoS₂ with a 21.8° tilt boundary of pentagons and heptagons, with Mo–Mo bonds (the metal changes)", "Zr through openings in monolayer 1H-MoS₂ (the opening changes)"], "method": "Plane-wave PAW DFT in our DFT code, with a smooth cutoff about 450 eV, Gaussian smearing of 0.01 eV, a dipole correction and a search for lower electronic states at each minimum and top. Structures, and every value that names no other method, are from r²SCAN+rVV10 on Γ alone, at its own lattice constant. The values of HSE06+rVV10, rev-vdW-DF2, RPBE are single points at those structures, and not their own minima or saddles. HSE06's rVV10 has our DFT code's own fitted damping. RPBE has no dispersion. Each value under energies includes the change that r²SCAN+rVV10 gave on a Γ-centred 3×3 k-mesh. The periodic cell is neutral, with one guest, and the sheet free-standing, with no substrate, metal film or field. Energies are static, with no zero-point or thermal terms, and with collinear spin and no spin–orbit coupling.", "search": "The learned potential PET-MAD-S 1.6 proposed the structures: it dropped the atom on up to ten spots of each face (or of one, where they're alike) and put it at 16 random places in the sheet, all within 2.6 Å of the defect's middle, and relaxed 8 ways through, of which 1 had its minima relaxed in DFT. The minima and tops given here were then relaxed in r²SCAN+rVV10, with every atom free and the cell fixed, the tops by a climbing elastic band. The atom was also dropped into the widest channel in r²SCAN+rVV10 itself. The path is the lowest over all those hops, which may be joined through copies by symmetry. Hops that looked far lower than the highest weren't climbed. No path was tried on which the atom stays behind in place of one of the sheet's, so a lower route may exist.", "lab_check": "The barriers are unchecked, as we found no measured one for a metal's passage through a known opening. Against related measurements, mostly on supported sheets or bulk crystals, r²SCAN+rVV10 missed two of our marks. Taking a top under the free atom's energy plus 0.3 eV as passable, it gave 4 of 5 reported outcomes (3 of them inferred with DFT's help), but not the only one that was blocked, Au at bilayer silica. For K on graphene it gave a binding 46% (0.46 eV) stronger, and a height just over 7% lower, than those on graphite, against marks of 25% and 7%. It met our marks on 6 bond lengths in graphene's holes (1.2% off on average; 4 are EXAFS fits of N-doped carbon powders) and on adatoms' sites and magnetism (5 of 6 right, but not Co's site).", "known_errors": "The search can miss a lower path or minimum. A second one, with other random starts and twice the effort, moved 5 of 58 random cases' barriers by over 0.1 eV: one down by 0.4 eV (53%), and four up by 8 to 14%. Another learned potential led DFT to a barrier over 0.1 eV lower in 2 of 27 (by 4 to 5%), and to such a deeper minimum in 1 of 28 (by 7% of its binding). Cells about twice as large moved 10 barriers by 0.05 eV on average (1.5% of their mean, but 45% of the smallest), and their binding energies by up to 7%, though the cases that depend most on the k-mesh weren't among them. In 4 cases VASP, on the same structures, differed by up to 0.02 eV in the barrier (at most 8%) and up to 0.13 eV in the binding energy (29% of that one).", "definitions": "A minimum counts if the guest has pulled none of the sheet's atoms from its place and lies within 3.4 Å of the defect's axis, or else only where no other was found. A landing is the lowest such one that an atom dropped from that side relaxed into, which can lie within the sheet, or at which the proposed paths stopped at over 2.1 Å from the middle on that side, if the way from there has the same top. A barrier is the path's top over that landing, so it leaves out the energy to get away again afterwards. The binding energy is the free atom's and the empty sheet's, less that of the deepest minimum that counts, which needn't lie on the path. A height is over the sheet's middle plane, as that lies about the atom. The solid metal is hcp Zr.", "empty_sheet": {"cell": "Mo40S80", "unstrained_lattice_constant_A": 3.172, "faces_are_alike": true, "widest_straight_channel_radius_to_the_nuclei_A": 2.07, "cell_moment_muB": {"r²SCAN+rVV10": 0.0, "HSE06+rVV10": 0.0, "rev-vdW-DF2": 0.0, "RPBE": 0.0}, "highest_filled_and_lowest_empty_level_from_the_upper_vacuum_eV": {"r²SCAN+rVV10": [-5.43, -5.31], "HSE06+rVV10": [-5.77, -5.17]}, "about": "The cell holds two opposed boundaries, 10.5 Å apart, and its sides were relaxed before the guest came. The second has the other element's like bonds, and the levels can be its."}, "free_atom_moment_muB": {"r²SCAN+rVV10": 4.0, "HSE06+rVV10": 4.0, "rev-vdW-DF2": 2.0, "RPBE": 2.0}, "outcome": "In r²SCAN+rVV10 the cell's moment is 2 μB at the upper landing and 0 at the top, so the barrier assumes that the spin changes freely on the way. In r²SCAN+rVV10 the opening holds the atom 3.8 eV more tightly than the perfect sheet does, so getting away costs more than passing.", "energies": {"barrier_from_above_eV": {"r²SCAN+rVV10": 2.06, "HSE06+rVV10": 1.77, "rev-vdW-DF2": 2.09, "RPBE": 2.19}, "binding_energy_eV": {"r²SCAN+rVV10": 6.72, "HSE06+rVV10": 7.42, "rev-vdW-DF2": 6.86, "RPBE": 5.92}, "top_over_the_free_atom_eV": {"r²SCAN+rVV10": -4.66, "HSE06+rVV10": -5.65, "rev-vdW-DF2": -4.77, "RPBE": -3.73}, "deepest_minimum_over_the_solid_metal_eV": {"r²SCAN+rVV10": -0.76}, "top_over_the_solid_metal_eV": {"r²SCAN+rVV10": 1.3}, "deepest_minimum_over_an_adatom_on_the_perfect_sheet_eV": {"r²SCAN+rVV10": -3.76, "HSE06+rVV10": -4.29, "rev-vdW-DF2": -3.46, "RPBE": -3.4}, "top_over_an_adatom_on_the_perfect_sheet_eV": {"r²SCAN+rVV10": -1.7, "HSE06+rVV10": -2.52, "rev-vdW-DF2": -1.36, "RPBE": -1.2}}, "agreement": {"barrier_from_above": "The 4 functionals span 0.42 eV (20% of r²SCAN+rVV10's value), and agree on the sign.", "binding_energy": "The 4 functionals span 1.50 eV (22% of r²SCAN+rVV10's value), and agree on the sign.", "top_over_the_free_atom": "The 4 functionals span 1.92 eV (41% of r²SCAN+rVV10's value), and agree on the sign."}, "rates": {"about": "log₁₀ of the passages a second of an atom at the upper landing, by Arrhenius's law with an assumed, and not calculated, attempt frequency of 10¹³ per second. It leaves out getting away on the far side, and the atom's leaving by easier ways.", "at_100_C": {"r²SCAN+rVV10": -14.8, "HSE06+rVV10": -10.9, "rev-vdW-DF2": -15.2, "RPBE": -16.6, "spread_in_decades": 5.7}, "at_400_C": {"r²SCAN+rVV10": -2.4, "HSE06+rVV10": -0.3, "rev-vdW-DF2": -2.6, "RPBE": -3.4, "spread_in_decades": 3.1}}, "landing_from_above": {"height_A": 1.99, "nearest_neighbours_A": {"S": [2.44, 2.56, 2.56], "Mo": [2.7, 2.7, 3.32, 3.33]}, "guest_hirshfeld_moment_muB": 0.48, "guest_bader_charge_e": 1.54, "largest_move_of_a_sheet_atom_A": 0.27, "cell_moment_muB": {"r²SCAN+rVV10": 2.0, "HSE06+rVV10": 2.0, "rev-vdW-DF2": 0.0, "RPBE": 0.0}, "highest_filled_and_lowest_empty_level_from_the_upper_vacuum_eV": {"r²SCAN+rVV10": [-5.25, -4.97], "HSE06+rVV10": [-5.58, -4.84]}}, "top_of_the_path": {"height_A": 0.47, "nearest_neighbours_A": {"S": [2.48, 2.55, 2.58, 2.6, 2.87], "Mo": [2.63, 2.7, 2.72, 2.72]}, "guest_hirshfeld_moment_muB": 0.13, "guest_bader_charge_e": 1.65, "sheet_bonds_opened": ["Mo–S from 2.46 to 3.57 Å"], "largest_move_of_a_sheet_atom_A": 0.74, "cell_moment_muB": {"r²SCAN+rVV10": 0.0, "HSE06+rVV10": 0.0, "rev-vdW-DF2": 2.0, "RPBE": 0.64}, "highest_filled_and_lowest_empty_level_from_the_upper_vacuum_eV": {"r²SCAN+rVV10": [-5.54, -5.46], "HSE06+rVV10": [-5.89, -5.4]}, "energy_of_bending_the_sheet_alone_eV": 4.19}, "path": {"about": "From above to below, in r²SCAN+rVV10, without the finer mesh. Energies count from the landing from above, and the images' include the smearing's entropy.", "steps": [{"minimum_eV": 0.0, "height_A": 1.99, "nearest_neighbours_A": {"S": [2.44, 2.56, 2.56], "Mo": [2.7, 2.7, 3.32, 3.33]}}, {"hop": "climbed", "top_eV": 0.66, "images_height_A": [1.99, 1.97, 1.97, 1.66, 1.38], "images_eV": [0.0, 0.09, 0.54, 0.66, 0.56], "images_cell_moment_muB": [2.0, 2.0, 2.0, 0.0, 0.0]}, {"minimum_eV": 0.56, "height_A": 1.38, "nearest_neighbours_A": {"S": [2.38, 2.52, 2.72, 2.78], "Mo": [2.76, 2.84, 2.89, 2.92]}}, {"hop": "climbed", "top_eV": 2.06, "images_height_A": [1.38, 1.1, 0.47, 0.11, 0.0], "images_eV": [0.56, 1.17, 2.06, 1.47, 1.3], "images_cell_moment_muB": [0.0, 0.0, 0.0, 4.0, 4.0]}, {"minimum_eV": 1.3, "height_A": 0.0, "nearest_neighbours_A": {"S": [2.55, 2.55, 2.67, 2.67, 2.67, 2.67], "Mo": [2.6, 2.6, 2.62, 2.62]}}, {"hop": "a copy of another by symmetry", "top_eV": 2.06, "images_height_A": [-0.0, -0.11, -0.47, -1.1, -1.38], "images_eV": [1.3, 1.47, 2.06, 1.17, 0.56], "images_cell_moment_muB": [4.0, 4.0, 0.0, 0.0, 0.0]}, {"minimum_eV": 0.56, "height_A": -1.38, "nearest_neighbours_A": {"S": [2.38, 2.52, 2.72, 2.78], "Mo": [2.76, 2.84, 2.89, 2.92]}}, {"hop": "a copy of another by symmetry", "top_eV": 0.66, "images_height_A": [-1.38, -1.66, -1.97, -1.97, -1.99], "images_eV": [0.56, 0.66, 0.54, 0.09, 0.0], "images_cell_moment_muB": [0.0, 0.0, 2.0, 2.0, 2.0]}, {"minimum_eV": 0.0, "height_A": -1.99, "nearest_neighbours_A": {"S": [2.44, 2.56, 2.56], "Mo": [2.7, 2.7, 3.32, 3.33]}}], "crosses_this_far_from_the_axis_A": 0.0}, "structures": {"about": "Cartesian positions in Å, from r²SCAN+rVV10, of the guest and of 24 of the sheet's atoms about its way.", "cell": [[16.932, 0.0, 0.0], [0.0, 20.971, 0.0], [0.0, 0.0, 17.0]], "empty": ["Mo 1.95 1.17 0.00", "S 0.56 2.29 1.57", "S 0.56 2.29 -1.57", "S -2.35 -3.32 1.53", "S -2.35 -3.32 -1.53", "Mo -1.20 -1.83 0.00", "S -4.81 1.44 1.61", "S -4.81 1.44 -1.61", "Mo -1.20 1.83 0.00", "S -2.35 3.32 1.53", "S -2.35 3.32 -1.53", "Mo -3.78 0.00 0.00", "S -1.87 0.00 1.51", "S -1.87 0.00 -1.51", "Mo 1.17 4.10 0.00", "S 3.65 1.44 1.61", "S 3.65 1.44 -1.61", "Mo 1.17 -4.10 0.00", "Mo 1.95 -1.17 0.00", "S 0.56 -2.29 1.58", "S 0.56 -2.29 -1.57", "S 3.65 -1.44 1.61", "S 3.65 -1.44 -1.61", "Mo 4.69 0.00 0.00"], "landing_from_above": ["Zr 0.59 0.00 2.07", "Mo 1.82 1.27 0.03", "S 0.52 2.53 1.69", "S 0.51 2.40 -1.54", "S -2.39 -3.44 1.60", "S -2.36 -3.36 -1.50", "Mo -1.20 -1.99 0.10", "S -4.81 1.46 1.67", "S -4.76 1.42 -1.55", "Mo -1.20 1.99 0.10", "S -2.39 3.44 1.60", "S -2.37 3.36 -1.51", "Mo -3.74 0.00 0.09", "S -1.81 0.00 1.66", "S -1.74 0.00 -1.31", "Mo 1.18 4.17 0.02", "S 3.59 1.47 1.63", "S 3.59 1.43 -1.56", "Mo 1.18 -4.17 0.02", "Mo 1.82 -1.27 0.03", "S 0.52 -2.53 1.69", "S 0.51 -2.40 -1.54", "S 3.59 -1.47 1.63", "S 3.59 -1.43 -1.56", "Mo 4.62 0.00 0.05"], "top_of_the_path": ["Zr -0.14 0.02 0.62", "Mo 2.24 1.18 0.10", "S 0.54 2.27 1.70", "S 0.44 2.10 -1.26", "S -2.41 -3.55 1.53", "S -2.52 -3.55 -1.71", "Mo -1.38 -2.28 -0.13", "S -4.95 1.53 1.72", "S -4.82 1.46 -1.48", "Mo -1.55 2.20 0.22", "S -2.56 3.64 1.75", "S -2.52 3.47 -1.51", "Mo -3.84 0.06 0.20", "S -2.17 0.50 1.96", "S -1.90 0.01 -1.23", "Mo 1.15 4.05 0.09", "S 3.85 1.44 1.74", "S 3.78 1.42 -1.60", "Mo 1.20 -4.10 -0.04", "Mo 2.22 -1.22 0.05", "S 0.52 -2.31 1.57", "S 0.62 -2.23 -1.52", "S 3.83 -1.50 1.68", "S 3.81 -1.43 -1.62", "Mo 4.84 -0.01 0.05"]}, "run_times": ["relaxation with r²SCAN+rVV10 in our DFT code (3 atoms): 6 s on 8 vCPUs (AMD EPYC).", "starting structures, relaxed by the learned potential PET-MAD-S 1.6 (120 atoms): 82 s on 4 vCPUs (AMD EPYC).", "relaxation with r²SCAN+rVV10 in our DFT code (120 atoms): 46 s on 16 vCPUs (AMD EPYC).", "r²SCAN+rVV10 relaxations in our DFT code, with searches for lower electronic states, 7 runs (120 to 121 atoms): 256 to 976 s each on 16 vCPUs (AMD EPYC).", "a search for resting places and paths, by the learned potential PET-MAD-S 1.6 (121 atoms): 1,051 s on 8 vCPUs (Intel Xeon).", "r²SCAN+rVV10 climbing elastic band in our DFT code, with a search for lower electronic states at its top, 2 runs (121 atoms): 2,583 to 3,240 s each on 16 vCPUs (AMD EPYC).", "single points in our DFT code, with searches for lower electronic states, by r²SCAN+rVV10, rev-vdW-DF2, RPBE, 4 runs (1 to 121 atoms): 116 to 12,885 s each on 16 vCPUs (AMD EPYC, Intel Xeon).", "HSE06+rVV10 single point in our DFT code, started from r²SCAN+rVV10's, with searches for lower electronic states, 2 runs (121 atoms): 96 to 202 s each on one H100.", "single points in our DFT code, with searches for lower electronic states, by r²SCAN+rVV10 (120 atoms): 1,067 s on 16 vCPUs (AMD EPYC).", "HSE06+rVV10 single point in our DFT code, started from r²SCAN+rVV10's, with searches for lower electronic states, 2 runs (1 to 120 atoms): 15 to 126 s each on one H200.", "r²SCAN+rVV10 single points of the free atom in our DFT code, from 2 starts of its spin, with searches for lower electronic states (1 atoms): 251 s on 8 vCPUs (Intel Xeon).", "rev-vdW-DF2 single points of the free atom in our DFT code, from 2 starts of its spin, with searches for lower electronic states (1 atoms): 97 s on 8 vCPUs (AMD EPYC).", "RPBE single points of the free atom in our DFT code, from 2 starts of its spin, with searches for lower electronic states (1 atoms): 145 s on 8 vCPUs (Intel Xeon).", "HSE06+rVV10 single points of the free atom in our DFT code, from 2 starts of its spin, with searches for lower electronic states (1 atoms): 185 s on 8 vCPUs (AMD EPYC).", "r²SCAN+rVV10 relaxation of the solid metal in our DFT code (2 atoms): 18 s on 8 vCPUs (Intel Xeon)."]}